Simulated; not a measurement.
{"formula": "C12H13N3O4S", "space_group": "P-1", "property": "spin–orbit splittings at the band edges", "method": {"name": "r²SCAN with spin–orbit coupling", "program": "dft", "known_error": "In our tests on 11 semiconductors with no atom heavier than tellurium, r²SCAN's split-off energies were typically 5% under the measured ones (in Carrier and Wei, arXiv:cond-mat/0403409), while its gaps are usually too narrow, and its spin splittings have had only one test against measurement (Sakano et al., arXiv:1205.3005)."}, "notes": ["The bands, and so the gap, were made self-consistent with spin–orbit coupling, with no atom moved.", "The crystal has an inversion, which with time reversal keeps every level twofold, so no band's spins are split.", "Coordinates of k are in the reciprocal axes of the conventional cell."], "caution": "The crystal's structure or ground state is in some doubt; see the notes after the results.", "values": {"r²SCAN_gap_without_the_coupling_eV": 1.22, "r²SCAN_gap_with_the_coupling_eV": 1.21, "valence_top_at": "Γ", "conduction_bottom_at": "zone-boundary point k = (0.5, 0.5, 0)", "valence_spin_splitting_meV": 0, "valence_spin_splitting_coefficient_α_eV_Å": 0, "conduction_spin_splitting_meV": 0, "conduction_spin_splitting_coefficient_α_eV_Å": 0}, "structure": {"cell": {"a": 6.82, "b": 7.114, "c": 14.091, "alpha": 89.14, "beta": 82.6, "gamma": 67.38}, "sites": [["C", "2i", 0.0194, 0.1602, 0.3492], ["C", "2i", 0.0543, 0.6313, 0.1303], ["C", "2i", 0.0777, 0.2572, 0.5324], ["C", "2i", 0.1027, 0.2268, 0.9315], ["C", "2i", 0.1221, 0.7242, 0.4888], ["C", "2i", 0.1541, 0.7748, 0.5788], ["C", "2i", 0.2112, 0.4603, 0.7837], ["C", "2i", 0.2205, 0.1454, 0.3683], ["C", "2i", 0.2492, 0.1894, 0.4605], ["C", "2i", 0.3786, 0.314, 0.8392], ["C", "2i", 0.4151, 0.0734, 0.2954], ["C", "2i", 0.4429, 0.953, 0.8713], ["H", "2i", -0.0024, 0.1175, 0.279], ["H", "2i", 0.0605, 0.7158, 0.1937], ["H", "2i", 0.0576, 0.0992, 0.9515], ["H", "2i", 0.098, 0.2921, 0.6039], ["H", "2i", 0.1044, 0.3064, 0.9971], ["H", "2i", 0.2144, 0.5645, 0.0901], ["H", "2i", 0.205, 0.387, 0.7172], ["H", "2i", 0.2543, 0.5907, 0.7673], ["H", "2i", 0.2458, 0.2238, 0.1873], ["H", "2i", 0.3098, 0.765, 0.5926], ["H", "2i", 0.4069, 0.1708, 0.4754], ["H", "2i", 0.3938, 0.3966, 0.9009], ["H", "2i", 0.4668, 0.7459, 0.2054], ["O", "2i", 0.0041, 0.5352, 0.8396], ["O", "2i", 0.2774, 0.5837, 0.3374], ["O", "2i", 0.4061, 1.0072, 0.6805], ["O", "2i", 0.474, 0.6577, 0.4273], ["N", "2i", 0.3037, 0.6504, 0.4127], ["N", "2i", 0.3158, 0.1498, 0.8768], ["N", "2i", 0.3796, 0.1024, 0.2011], ["S", "2i", 0.4026, 0.7745, 0.9402]], "relaxed_in": "r²SCAN+rVV10", "starting_structure": "a measured one from the Crystallography Open Database"}, "ground_state": {"method": "r²SCAN+rVV10", "program": "dft", "energy_above_hull_meV_per_atom": 320, "magnetic_order": "none"}, "notes_on_the_results": {"notes": ["Without the coupling, neither edge is a threefold level that lies clear of the other bands, so no split-off energy is given.", "The remaining notes are on the crystal's structure and ground state.", "Its volume ends 6% smaller than in the measured structure from which it began. The calculation leaves out thermal and zero-point expansion.", "In our tests on crystals of molecules, so narrow a gap in r²SCAN+rVV10 was typically 25 to 40% narrower than HSE06's, which may itself be too narrow."]}, "run_times": {"this_property": ["r²SCAN single point, 2 runs (66 atoms): 7 s (18 k-points) and 32 s (72 k-points) on 16 vCPUs (Intel Xeon).", "r²SCAN single point with band energies, 3 runs (66 atoms, 18 k-points): from 9 s (bands at 15 k-points) to 40 s (bands at 89 k-points) on 16 vCPUs (Intel Xeon), summing to 64 s.", "r²SCAN+SOC single point with band energies (66 atoms, 18 k-points, with a search for the band edges over many further k-points): 41 s on 16 vCPUs (Intel Xeon).", "Together these used 38 vCPU-minutes."]}}